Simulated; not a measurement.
{"formula": "CsCdAuS2", "space_group": "Cmme", "property": "the gap in a hybrid made for molecules, with unscreened exchange at long range", "method": {"name": "a long-range corrected hybrid, starting from the crystal as relaxed in r²SCAN+rVV10", "program": "dft", "settings": {"hybrid": "LC-wPBE"}, "run_in": "LC-ωPBE", "as_run": ["The DFT code calculated the crystal as relaxed in r²SCAN+rVV10, with no atom moved, in LC-ωPBE, which has no exact exchange at short range and 100% at long range, on PBE."], "in_general": "CAM-B3LYP (Yanai et al., 2004) and LC-ωPBE (Vydrov and Scuseria, 2006) lack a crystal's screening. Spin–orbit coupling and zero-point motion are left out. Allowing for those, in our tests CAM-B3LYP's gaps were 1 to 3 eV too wide in semiconductors and main-group oxides, and LC-ωPBE's 4 to 5, reaching 5 and 7 with partly filled d shells. CAM-B3LYP was within about 1 eV in alkali halides and alkaline-earth fluorides. The DFT code gives the levels and the moments. Our own scripts find the band edges, taking levels between the k-mesh's points from a like hybrid of shorter range."}, "notes": ["The DFT code calculated the crystal as relaxed in r²SCAN+rVV10, with no atom moved, in LC-ωPBE, which has no exact exchange at short range and 100% at long range, on PBE."], "structure": {"cell": {"a": 6.532, "b": 13.949, "c": 6.056}, "sites": [["Cs", "4g", 0, 0.25, 0.2713], ["Cd", "4a", 0.25, 0, 0], ["Au", "4d", 0, 0, 0.5], ["S", "8m", 0, 0.1103, 0.7869]], "relaxed_in": "r²SCAN+rVV10", "starting_structure": "a measured one from the Crystallography Open Database"}, "values": {"band_gap_by_LC-ωPBE_in_eV": 7.45}, "notes_on_the_results": {"notes": ["Band gap (LC-ωPBE): 7.45 eV, indirect, from the zone-boundary point k = (0, 0, 0.5) to the zone-boundary point k = (0, 1, 0). The least direct gap is 7.72 eV, at the zone-boundary point k = (0, 1, 0). r²SCAN+rVV10's own gap is 2.53 eV, from the zone-boundary point k = (0, 0, 0.5) to a point near k = (0, 0, 0.11), and its least direct gap is 2.74 eV. Here k is in the reciprocal axes of the conventional cell."]}, "run_times": {"this_calculation": ["LC-ωPBE single point (10 atoms, 36 k-points): 26 s on 16 vCPUs (AMD EPYC).", "The DFT code, double-range-separated hybrid single point with band energies (10 atoms, 36 k-points, bands at 5 k-points): 70 s on 16 vCPUs (AMD EPYC).", "Together these used 26 vCPU-minutes."]}}